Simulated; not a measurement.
{"formula": "ErZnAl", "space_group": "P6_3/mmc", "property": "plasma frequency and Fermi velocity", "method": {"name": "r²SCAN", "program": "Our DFT code and BoltzTraP2 26.3.1", "known_error": "In our tests on 28 metals, its plasma frequencies missed the measured ones by 13% in the median and were mostly too high, most of all in the magnets Fe and FeSn, at 1.7 and 2.6 times the measured."}, "notes": ["BoltzTraP2 interpolated the bands from 12480 irreducible k-points. The sums over the Fermi surface are at 300 K, without spin–orbit coupling. The plasma frequency is Drude's, unscreened. All electrons are taken to have one mean free path λ, which isn't calculated. Correlations that make electrons heavier are left out.", "The remaining notes are on the crystal's structure and ground state.", "A real form can lie above another if it is made at high pressure or temperature. DFT can also misrank two forms, as r²SCAN puts rutile above anatase, and hcp Co above bcc.", "Er is calculated as trivalent, with its 4f electrons held in the core, so their moment and levels are left out. Its PAW file is pslibrary's, regenerated with an added f projector that was set by agreement with VASP."], "caution": "The crystal's structure or ground state is in some doubt; see the notes after the results.", "values": {"plasma_frequency_eV": 4.68, "rms_fermi_velocity_1e5_m_per_s": 5.13, "resistivity_times_mean_free_path_1e-16_ohm_m2": 13.1, "lowest_plasma_frequency_eV": 4.17, "highest_plasma_frequency_eV": 4.91, "resistivity_times_mean_free_path_along_best_axis_1e-16_ohm_m2": 12.8, "resistivity_times_mean_free_path_along_worst_axis_1e-16_ohm_m2": 13.7}, "structure": {"cell": {"a": 4.412, "c": 7.1}, "sites": [["Er", "2a", 0, 0, 0], ["Zn", "2c", "1/3", "2/3", 0.25], ["Al", "2d", "1/3", "2/3", 0.75]], "relaxed_in": "r²SCAN", "starting_structure": "a calculated one from the Materials Project"}, "ground_state": {"method": "r²SCAN", "program": "our DFT code", "energy_above_hull_meV_per_atom": 27, "magnetic_order_without_4f_moments": "none"}, "notes_on_the_results": {"notes": ["The plasma frequency is 4.91 eV in the ab plane and 4.17 along c, with a root mean square of 4.68. On their own k-mesh, these sums have 0.63 states per eV and atom at the Fermi level.", "The resistivity times λ is 12.8 × 10⁻¹⁶ Ω m² in the ab plane and 13.7 along c, with a harmonic mean of 13.1.", "The remaining notes are on the crystal's structure and ground state.", "The crystal lies 27 meV per atom above another structure of this formula, one built by analogy with a form of ErZnGa, in space group P6_3mc."]}, "run_times": {"this_property": ["Our DFT code, r²SCAN single point with band energies, 2 runs (6 atoms, 486 k-points): 11 s (bands at 64 k-points) and 11 s (bands at 162 k-points) on 4 vCPUs (AMD EPYC).", "Our DFT code, r²SCAN single point with band energies, 21 runs (6 atoms, 486 k-points): from 7 s (bands at 320 k-points) to 18 s (bands at 1,783 k-points) on 16 vCPUs (AMD EPYC), summing to 4.3 min.", "BoltzTraP2, band interpolation and Boltzmann transport, 5 runs (6 atoms, 6 bands): from 13 s (64 irreducible k-points) to 49 s (2,254 irreducible k-points) on 4 vCPUs (AMD EPYC), summing to 1.9 min.", "BoltzTraP2, band interpolation and Boltzmann transport, 2 runs (6 atoms, 6 bands): 4.7 min (6,080 irreducible k-points) and 26 min (12,480 irreducible k-points) on 32 vCPUs.", "Together these used 17 vCPU-hours."]}}